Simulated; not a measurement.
{"formula": "Rb3Li2VF9", "space_group": "C2/m", "property": "magnetic ground state among collinear orders", "method": {"name": "r²SCAN+U (U = 1 eV on V)", "program": "dft", "known_error": "On oxides and halides with a U in our tests, it told rightly whether a magnet has a net moment or is an antiferromagnet in 158 of 184, missed measured ordered moments by 0.3 μB on average, and gave an order to 10 of 11 that really have none. Its competing phases and elements may have used any of our builds. Put on one zero, their energies agreed within 0.13 meV per atom in nine of ten, but about one magnetic run in fifty ended in another state."}, "notes": ["The moments are spins alone, and a site's is that within a sphere whose radius is about 0.4 of its atom's shortest bond.", "In our tests on five chlorides and bromides, the gap in r²SCAN with a U was up to 1.5 eV too narrow. We have tested no fluoride, whose gap may be several eV too narrow.", "A U can give moments to a compound with one d electron that really has none, as it does the metal SrVO₃, and VO₂, whose ions really pair.", "With a U, an order of the d orbitals can distort a crystal far more than it really does."], "caution": "Some of these results are doubtful; see the notes after them.", "structure": {"cell": {"a": 10.197, "b": 5.862, "c": 7.415, "beta": 90.76}, "sites": [["Rb", "2a", 0, 0, 0], ["Rb", "4i", 0.3317, 0, 0.6872], ["Li", "4i", 0.3339, 0, 0.0947], ["V", "2c", 0, 0, 0.5], ["F", "2b", 0, 0.5, 0], ["F", "4e", 0.25, 0.25, 0], ["F", "4i", 0.15, 0, 0.3579], ["F", "8j", 0.0728, 0.2257, 0.6421]], "relaxed_in": "r²SCAN+U (U = 1 eV on V)", "starting_structure": "a calculated one from the Alexandria database"}, "values": {"magnetic_order": "ferromagnetic", "kind_of_order_is_decided_in_this_method": false, "net_moment_μB_per_formula_unit": 1.0, "magnetisation_T": 0.053, "site_moments_μB": {"V": 0.78}}, "ground_state": {"method": "r²SCAN+U", "program": "dft", "energy_above_hull_meV_per_atom": 21}, "notes_on_the_results": {"notes": ["The lowest orders that were compared lie within 1 meV per magnetic atom of each other, so in this method the crystal would order only below about 10 K, if at all, unless other pairs of spins couple more strongly.", "The crystal's relaxation began in space group P-3m1 with 15 atoms in the primitive cell, and didn't keep that symmetry.", "The magnetic order is undecided, since the lowest states are too close to rank with confidence. One of them has opposed spins and no net moment, and the values are for another.", "This is the lowest state found from seven collinear starts. With the full k-points, and relaxed only where that promised a gain, the best other state, in which the share of V–V pairs that are opposed is none at 5.86 Å, none at 5.88 Å and all at 7.42 Å, lies within 0.1 meV per V of it.", "The electrons with a U may settle in several states, and this is the lowest that a search found in this cell. The orbitals with a U have less symmetry than the starting structure, and the atoms were free to follow. A run that starts from free atoms' orbitals, with high parallel spins, ends instead in a metal. That lies 22 meV per atom above the lowest state that a search of the orbitals finds, with both on a starting guess that a learned potential had relaxed and DFT hadn't."]}}